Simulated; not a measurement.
{"material": "amorphous SiO₂/largely crystalline HfO₂ with an oxide layer of 75% B and 25% Hg", "family": "dipole layers between amorphous silica and largely crystalline hafnia", "design": {"dopant": "Hg", "codopant": "B", "share": 75}, "added_cations_1e14_per_cm2": {"B": 5.44, "Hg": 1.81}, "method": "Learned potentials made this structure. NEP89 quenched the two films, and PET-MAD relaxed them, and then, with every mass set to 25 u, melted the middle of the stack at 5000 K, held it at 3200 K for 4.5 ps, cooled it to 1400 K in 9 ps and then to 100 K, and relaxed it. r²SCAN at 500 eV (PAW, Γ point, dipole correction) then relaxed it for up to 12 steps, towards 0.12 eV/Å. Atoms tagged 0 stayed where the potentials put them, and those tagged 2 moved as one body. The undoped stacks' and crystalline oxides' values were calculated beforehand in the DFT code, with the same PAW files. A threshold shift is the vacuum step of a blank, which is the same stack with a layer of HfO₂, less this stack's.", "check_against_measurements": "This method missed its check: for six elements, differences between mean shifts were 0.32 V off, where 0.25 was allowed and predicting no change gives 0.44. That supports a large change's direction, and not its size. The other quantities are unchecked. No measured shift was compared for B. No measured shift was compared for Hg.", "limits": "There is no silicon channel, gate metal or fixed charge, and the layer was put at the interface by hand. The potentials have no explicit long-range electrostatics. PET-MAD's energies favour large dipoles more than r²SCAN's do, so it probably exaggerates differences between layers. The slab's free faces can set its gap. The melt's height is fixed by an assumed volume for each oxide, which the added thickness mostly repeats.", "note": "This is one small glass. Its step scatters from glass to glass by 0.6 to 1.2 V, depending on the layer, so only the mean of many is a prediction. A state's shares are as the DFT code divides it among the atoms, and another division would give other shares.", "zero_of_the_shifts": "The blank only adds HfO₂ to HfO₂, which should shift nothing, yet its vacuum step lies 0.26 ± 0.05 V from that of the stack with no layer, for an unknown cause. So the zero of these shifts is unsure by about that much, and those from the blank were mostly more negative than the measured ones.", "threshold_shift_of_all_cells_V": {"mean": -0.563, "standard_error": 0.1, "cells": 96, "mean_from_the_stack_with_no_layer": -0.303}, "r2SCAN": {"vacuum_step_hafnia_less_silica_eV": 0.676, "slab_gap_eV": 0.674, "highest_filled_state_shares": {"O": 0.96, "Si": 0.0, "Hf": 0.04, "B": 0.0, "Hg": 0.0}, "lowest_empty_state_shares": {"O": 0.46, "Si": 0.02, "Hf": 0.03, "B": 0.0, "Hg": 0.49}, "threshold_shift_V": -2.293, "largest_force_left_eV_per_angstrom": 1.372, "dopants": {"B": {"effective_coordination_number": 3.07, "oxygen_bond_angstrom": 1.389, "share_of_its_oxygens_on_Si": 0.28, "share_of_its_oxygens_on_Hf": 0.67}, "Hg": {"effective_coordination_number": 2.39, "oxygen_bond_angstrom": 2.117, "share_of_its_oxygens_on_Si": 0.2, "share_of_its_oxygens_on_Hf": 0.8}}, "Si_O_Si_bridges": 43, "oxygens_on_one_Si": 10, "O_O_bonds": 0}, "structure_from_the_learned_potentials": {"cell_angstrom": [10.5, 10.5, 29.0], "elements": "O O O O Si O Si O O O O O Si O O Si Si Si O Si Si O O O Si O Si O O Si O O O Si O O O O O Si Si O O Si O O O O O Si Si O O O O O O Si Si O Si O O O Si Si O O Si O O Si O O Hf Hf O O O O O O O O O Hf Hf O Hf O Hf Hf Hf Hf O O Hf O Hf O O O O O O O O Hf Hf O Hf Hf Hf O O O Hf O O O O O O Hf O Hf O O O O O O Hf Hf O O O Hf O O O O Hf Hf O B O O B B O O O B O Hg O O B O B O Hg", "tags": "1011000011011110101110010000111011011111000100010111010000001110010100101121121211222112121112222122121112122222112222212112111112122121111222121111111111111111111", "positions_angstrom": [[3.07, 8.322, 10.111], [8.443, 6.073, 7.911], [6.802, 7.172, 12.728], [5.349, 0.034, 12.036], [9.724, 2.888, 8.392], [2.887, 0.908, 8.097], [4.263, 3.494, 7.065], [10.034, 6.24, 5.901], [0.779, 9.444, 10.157], [4.455, 10.216, 14.402], [4.219, 4.968, 6.398], [9.821, 6.497, 10.276], [3.486, 1.802, 9.296], [4.812, 6.523, 10.717], [1.108, 2.676, 12.906], [7.697, 0.242, 5.922], [2.522, 2.513, 12.006], [8.454, 5.959, 6.278], [6.779, 1.995, 10.852], [4.305, 4.162, 13.414], [5.267, 6.894, 12.271], [3.634, 6.554, 8.26], [2.22, 6.694, 6.095], [8.819, 2.877, 12.172], [1.938, 1.7, 7.01], [7.77, 4.581, 5.688], [6.352, 8.117, 6.182], [4.83, 7.526, 6.037], [7.848, 4.481, 10.194], [5.978, 0.603, 10.676], [8.169, 5.239, 13.79], [3.028, 2.708, 6.309], [8.911, 8.789, 9.044], [8.924, 5.457, 9.374], [8.655, 2.882, 7.205], [9.066, 2.098, 9.643], [4.397, 8.155, 12.745], [4.876, 5.592, 13.117], [2.4, 1.989, 10.501], [8.126, 2.893, 10.745], [7.491, 9.409, 8.565], [9.236, 10.458, 5.478], [0.541, 7.594, 7.996], [1.948, 8.871, 11.146], [6.641, 9.567, 5.45], [3.904, 3.24, 8.657], [10.012, 4.357, 9.027], [6.802, 9.931, 9.926], [6.643, 8.289, 7.764], [3.44, 6.767, 9.848], [7.464, 6.639, 14.18], [2.672, 9.868, 12.183], [7.672, 0.173, 7.556], [1.15, 7.667, 11.902], [0.144, 10.117, 7.763], [0.609, 8.67, 5.595], [5.844, 3.1, 6.894], [0.024, 8.908, 8.844], [0.727, 7.261, 6.396], [7.322, 1.73, 5.37], [0.736, 6.282, 11.135], [3.637, 3.68, 12.004], [2.097, 5.908, 10.28], [1.306, 0.767, 5.838], [0.179, 10.134, 6.133], [4.192, 9.759, 12.888], [0.671, 2.4, 7.811], [8.587, 7.704, 14.7], [3.73, 6.478, 6.662], [7.495, 7.1, 5.636], [4.74, 0.959, 9.735], [7.357, 3.101, 6.276], [0.415, 5.198, 12.239], [7.162, 2.246, 18.88], [7.373, 7.06, 23.202], [0.308, 2.944, 16.377], [0.035, 4.414, 15.143], [8.521, 1.811, 23.63], [4.669, 5.491, 19.923], [8.847, 3.562, 21.817], [9.325, 0.058, 18.004], [1.88, 8.994, 18.791], [3.271, 5.307, 23.627], [0.873, 3.558, 21.624], [0.834, 8.81, 23.582], [3.976, 10.384, 19.292], [9.739, 4.164, 13.384], [8.522, 8.809, 23.63], [8.698, 3.772, 19.517], [6.122, 3.563, 21.617], [6.258, 6.84, 19.467], [5.334, 10.268, 16.166], [3.076, 8.038, 17.291], [7.373, 3.561, 23.203], [3.277, 8.814, 23.626], [6.08, 8.812, 23.571], [4.713, 8.813, 22.097], [9.871, 1.851, 20.044], [9.964, 8.811, 22.108], [3.276, 1.811, 23.626], [7.4, 5.234, 19.438], [3.592, 3.561, 21.809], [6.284, 6.456, 15.297], [2.293, 4.2, 16.719], [10.129, 8.888, 20.025], [3.597, 7.061, 21.817], [1.938, 7.778, 15.815], [4.712, 1.813, 22.096], [7.376, 0.059, 23.203], [0.832, 1.812, 23.585], [9.964, 1.812, 22.109], [2.126, 3.559, 23.207], [0.393, 0.201, 19.409], [2.753, 3.309, 19.125], [8.845, 7.064, 21.812], [6.076, 5.312, 23.574], [2.126, 7.061, 23.208], [6.123, 7.059, 21.615], [0.875, 7.064, 21.623], [9.317, 1.82, 15.583], [3.596, 0.063, 21.81], [2.222, 6.44, 18.517], [4.613, 6.293, 17.247], [2.131, 0.06, 23.208], [3.634, 10.107, 17.317], [0.505, 7.156, 19.376], [7.346, 9.978, 16.46], [7.522, 8.395, 19.597], [4.953, 1.698, 19.936], [0.828, 5.315, 23.575], [6.77, 7.304, 17.481], [8.518, 5.313, 23.626], [4.71, 5.31, 22.099], [3.511, 4.961, 18.396], [6.08, 1.814, 23.57], [4.658, 8.634, 19.852], [10.082, 5.317, 19.92], [8.306, 8.685, 17.882], [6.218, 1.823, 15.914], [8.849, 0.061, 21.817], [0.875, 0.06, 21.628], [6.124, 0.06, 21.617], [8.093, 1.392, 17.01], [9.96, 5.314, 22.102], [2.994, 1.565, 13.272], [6.023, 1.536, 19.093], [5.42, 3.173, 14.091], [4.99, 8.291, 16.246], [3.22, 3.927, 15.797], [5.401, 2.796, 15.407], [1.133, 1.876, 17.993], [5.775, 0.439, 18.269], [4.423, 3.336, 16.264], [2.092, 2.181, 18.919], [9.197, 3.243, 17.68], [0.049, 7.554, 15.184], [2.323, 1.063, 19.716], [3.084, 4.252, 14.484], [5.747, 7.054, 16.476], [9.849, 7.432, 17.8], [1.823, 1.926, 13.936], [1.517, 1.78, 15.19], [9.352, 10.226, 13.216]]}, "structure_after_r2SCAN": {"cell_angstrom": [10.5, 10.5, 29.0], "elements": "O O O O Si O Si O O O O O Si O O Si Si Si O Si Si O O O Si O Si O O Si O O O Si O O O O O Si Si O O Si O O O O O Si Si O O O O O O Si Si O Si O O O Si Si O O Si O O Si O O Hf Hf O O O O O O O O O Hf Hf O Hf O Hf Hf Hf Hf O O Hf O Hf O O O O O O O O Hf Hf O Hf Hf Hf O O O Hf O O O O O O Hf O Hf O O O O O O Hf Hf O O O Hf O O O O Hf Hf O B O O B B O O O B O Hg O O B O B O Hg", "tags": "1011000011011110101110010000111011011111000100010111010000001110010100101121121211222112121112222122121112122222112222212112111112122121111222121111111111111111111", "positions_angstrom": [[3.009, 8.28, 10.108], [8.443, 6.073, 7.911], [6.651, 7.108, 12.629], [5.364, -0.055, 12.085], [9.724, 2.888, 8.392], [2.887, 0.908, 8.097], [4.263, 3.494, 7.065], [10.034, 6.24, 5.901], [0.724, 9.454, 10.185], [4.274, 10.062, 14.388], [4.219, 4.968, 6.398], [9.75, 6.463, 10.318], [3.445, 1.816, 9.294], [4.667, 6.381, 10.735], [0.998, 2.6, 12.776], [7.697, 0.242, 5.922], [2.472, 2.515, 11.963], [8.454, 5.959, 6.278], [6.697, 1.965, 10.791], [4.204, 4.097, 13.485], [5.094, 6.788, 12.259], [3.634, 6.554, 8.26], [2.22, 6.694, 6.095], [8.689, 2.77, 12.153], [1.938, 1.7, 7.01], [7.77, 4.581, 5.688], [6.352, 8.117, 6.182], [4.83, 7.526, 6.037], [7.819, 4.437, 10.168], [5.913, 0.555, 10.684], [8.178, 5.238, 13.652], [3.028, 2.708, 6.309], [8.905, 8.786, 9.049], [8.896, 5.435, 9.36], [8.655, 2.882, 7.205], [9.058, 2.086, 9.633], [4.261, 8.074, 12.714], [4.754, 5.555, 13.242], [2.316, 2.05, 10.45], [8.054, 2.843, 10.684], [7.491, 9.409, 8.565], [9.236, 10.458, 5.478], [0.541, 7.594, 7.996], [1.892, 8.846, 11.126], [6.641, 9.567, 5.45], [3.904, 3.24, 8.657], [10.012, 4.357, 9.027], [6.742, 9.908, 9.913], [6.643, 8.289, 7.764], [3.345, 6.72, 9.822], [7.328, 6.536, 14.017], [2.621, 9.867, 12.133], [7.672, 0.173, 7.556], [1.079, 7.672, 11.911], [0.144, 10.117, 7.763], [0.609, 8.67, 5.595], [5.844, 3.1, 6.894], [0.024, 8.908, 8.844], [0.727, 7.261, 6.396], [7.322, 1.73, 5.37], [0.669, 6.271, 11.156], [3.61, 3.646, 12.036], [1.993, 5.894, 10.258], [1.306, 0.767, 5.838], [0.179, 10.134, 6.133], [4.125, 9.686, 12.837], [0.671, 2.4, 7.811], [8.564, 7.641, 14.416], [3.73, 6.478, 6.662], [7.495, 7.1, 5.636], [4.596, 0.915, 9.872], [7.357, 3.101, 6.276], [0.419, 5.196, 12.3], [6.874, 1.81, 18.868], [7.025, 6.531, 23.078], [0.063, 2.441, 16.255], [-0.335, 3.98, 15.124], [8.173, 1.281, 23.506], [4.363, 4.947, 19.798], [8.499, 3.032, 21.693], [9.02, -0.398, 17.942], [1.554, 8.504, 18.72], [2.923, 4.778, 23.503], [0.525, 3.028, 21.5], [0.486, 8.28, 23.458], [3.715, 9.926, 19.274], [9.68, 4.043, 13.261], [8.174, 8.279, 23.506], [8.453, 3.251, 19.418], [5.774, 3.033, 21.493], [5.942, 6.293, 19.381], [5.052, 9.85, 16.169], [2.885, 7.576, 17.361], [7.026, 3.031, 23.079], [2.929, 8.285, 23.502], [5.733, 8.282, 23.447], [4.365, 8.283, 21.973], [9.57, 1.351, 19.913], [9.617, 8.282, 21.984], [2.928, 1.282, 23.502], [7.132, 4.718, 19.336], [3.244, 3.031, 21.685], [6.289, 6.315, 15.231], [1.87, 3.686, 16.584], [9.758, 8.358, 19.838], [3.249, 6.532, 21.693], [1.816, 7.248, 15.843], [4.364, 1.283, 21.972], [7.028, -0.47, 23.079], [0.484, 1.283, 23.461], [9.616, 1.282, 21.985], [1.778, 3.03, 23.083], [0.122, -0.305, 19.321], [2.414, 2.863, 18.997], [8.498, 6.534, 21.688], [5.728, 4.782, 23.45], [1.778, 6.531, 23.084], [5.775, 6.53, 21.491], [0.527, 6.534, 21.499], [8.953, 1.168, 15.444], [3.248, -0.466, 21.686], [1.986, 5.937, 18.452], [4.468, 5.815, 17.168], [1.783, -0.469, 23.084], [3.368, 9.686, 17.31], [0.242, 6.621, 19.28], [7.064, 9.503, 16.409], [7.187, 7.87, 19.659], [4.635, 1.262, 19.824], [0.481, 4.786, 23.451], [6.549, 6.926, 17.461], [8.171, 4.784, 23.502], [4.362, 4.781, 21.975], [3.28, 4.449, 18.252], [5.732, 1.284, 23.446], [4.296, 8.084, 19.647], [9.801, 4.799, 19.755], [8.069, 8.241, 18.02], [5.932, 1.503, 15.945], [8.501, -0.469, 21.693], [0.527, -0.47, 21.504], [5.776, -0.47, 21.493], [7.727, 0.929, 17.071], [9.612, 4.784, 21.978], [2.899, 1.536, 13.232], [5.749, 1.072, 19.068], [5.297, 3.108, 14.22], [4.731, 7.883, 16.212], [2.904, 3.574, 15.738], [5.137, 2.507, 15.456], [0.84, 1.388, 17.859], [5.617, -0.065, 18.263], [4.063, 2.939, 16.276], [1.795, 1.708, 18.797], [8.901, 2.666, 17.514], [-0.097, 7.008, 15.331], [2.039, 0.59, 19.587], [2.934, 4.135, 14.501], [5.572, 6.716, 16.439], [9.565, 6.934, 17.669], [1.635, 1.751, 13.766], [1.125, 1.363, 14.918], [8.744, 9.738, 14.651]]}, "run_times": ["melt and quench of 2 cells with the learned potential PET-MAD, 64 runs (163 atoms): 2,008 to 6,392 s each on 4 vCPUs (AMD EPYC, Intel Xeon).", "r²SCAN relaxation, 120 runs (163 atoms): 135 to 1,587 s each on 16 vCPUs (AMD EPYC, Intel Xeon).", "HSE06 single point, 3 runs (163 atoms): 745 to 1,022 s each on 16 vCPUs (Intel Xeon)."]}